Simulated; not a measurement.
{"formula": "Mo2Ni", "space_group": "I4/mmm", "property": "orbital make-up of the electronic states", "method": {"name": "r²SCAN, with Löwdin's projections of the states", "program": "our DFT code", "known_error": "In our tests on 61 crystals, our DFT code and VASP agreed within 0.05 eV on a centre and 1 point on a share nine times in ten, but another choice of orbitals often changes a share by 10 to 60% of itself, and typically moves a centre by 0.1 eV, or by 0.3 for an early metal's d and 0.7 for a metal's p."}, "notes": ["Our DFT code projects the states on free atoms' orbitals, made orthogonal by Löwdin's method, and our own script averages over energy, so counts and shares are approximate.", "A shell's centre is the mean energy of the middle 80% of its filled states, over all its element's atoms, and its marks are the means around their 10% and 90% points. Its count includes its share of the bonds, so a formally empty shell has one too.", "Energies are from the Fermi level, and states are counted down to −12 eV, or −17 for Mo 4d. A shell may have gaps between its marks, so its centre is a mean and needn't be a level. Weight in a distant band can pull a mark far out, and the centre too.", "Densities of states are of both spins, and are converged to about 5%, except beside narrow peaks and in dips. Those at the Fermi level are averaged over about 0.1 eV, so beside a steep edge they take in its tail.", "The rest of the states lies in shells that aren't named, such as most elements' outer s, or in no orbital, as between the atoms. Most metals' empty p shells aren't projected on, so their neighbours' counts and shares take in part of that weight."], "structure": {"cell": {"a": 2.615, "c": 12.16}, "sites": [["Mo", "4e", 0, 0, 0.3451], ["Ni", "2a", 0, 0, 0]], "relaxed_in": "r²SCAN", "starting_structure": "a calculated one from the Alexandria database"}, "values": {"filled_shells": {"Mo 4d": {"electrons_per_atom": 5.2, "centre_eV": -3.01, "lower_mark_eV": -5.0, "upper_mark_eV": -0.9}, "Ni 3d": {"electrons_per_atom": 8.8, "centre_eV": -2.39, "lower_mark_eV": -4.1, "upper_mark_eV": -1.1}}, "states_at_the_fermi_level_per_eV_per_atom": 0.79, "mean_states_per_eV_per_atom_in_ranges_from_the_fermi_level": {"−1.5 to 0 eV": 0.87, "−0.3 to 0 eV": 0.78, "0 to 0.3 eV": 0.77, "0 to 1.5 eV": 0.99}, "shares_at_the_fermi_level_percent": {"Mo 4d": 64, "Ni 3d": 29, "the rest": 7}, "states_at_the_fermi_level_per_eV_per_atom_of_its_element": {"Mo 4d": 0.76, "Ni 3d": 0.68}}, "ground_state": {"method": "r²SCAN", "program": "our DFT code", "energy_above_hull_meV_per_atom": 105, "magnetic_order": "none"}, "notes_on_the_results": {"notes": ["Within 1.5 eV of the Fermi level the density of states, per eV and atom and averaged over about 0.1 eV, is highest (1.58) at the lower end of that range. Within 1.5 eV of the Fermi level it is lowest (0.43) at −0.45 eV."]}, "run_times": {"this_property": ["Our DFT code, r²SCAN single point with density of states (3 atoms, 14×14×14 k-mesh, 26×26×26 k-mesh for the density of states): 20 s on 4 vCPUs (AMD EPYC)."]}}